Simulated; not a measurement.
{"material": "amorphous La₀.₈Hf₀.₂O₀.₉₇N₀.₄₂ on 4H-SiC", "family": "amorphous insulators on GaN and silicon carbide", "design": {"channel": "4H-SiC", "host": "La", "guest": "Hf", "share": 0.2, "nitrogen": 0.3}, "what": "one periodic stack of partly crystallised La₀.₈Hf₀.₂O₀.₉₇N₀.₄₂ and 4H-SiC(0001), with two interfaces", "formula": "Hf7La28C120H24N18O41Si120", "method": "Quenched from the melt with the learned potential PET-MAD, and partly relaxed in r²SCAN with the channel's inner planes held. The barriers use this stack's line-up, HSE06 edges for the channel, and dielectric-dependent PBE0 edges for the vibrating glass. The channel is two mirrored halves, whose backs are capped with hydrogen and face each other across a gap.", "check_against_measurements": {"summary": "Barriers for holes were compared with 18 photoemission values from three groups, mostly of simple oxides on GaN. A change of insulator within one group's values was 0.63 eV off, against 1.03 eV for predicting no change, but among the metal oxides alone it was hardly better than predicting no change. Barriers for electrons failed the same check (1.6 eV off, no better than no change), and oxynitrides, the interface's own dipole and the other properties are unchecked.", "properties": {"barrier for holes": {"bar": "missed, with an error in a change of 0.63 eV, where 0.5 was allowed and predicting no change gives 1.03", "least_change_taken_as_resolved": "0.65 eV"}}, "failed": {"barrier for electrons": "an error in a change of 1.63 eV, against a bar of 0.50 and 1.60 for predicting no change"}}, "known_limit": "Against 12 measured cases on GaN and SiC, ten of this method's conduction edges were within about 0.8 eV, as often high as low. MgO's was about 3 eV too low, and that of an oxide of Al and Ti 1.5 eV too high. So a change in the barrier for electrons between insulators was no better than predicting none.", "caveats": ["By our own rule, a cell is partly crystallised if its cations' strongest Bragg peak is over half a perfect crystal's. Glassy ones have 0.15 to 0.4 of it, and some lie between.", "The hybrid's gaps of these glasses can miss those of real films by about 2 eV either way. Silica's is 9.9 eV against a measured 8.9 (Afanas'ev and Stesmans, 2000), and MgO's barriers on GaN are 2.3 eV for holes and 0.1 for electrons, against a measured 1.2 and 2.8 (Supardan and colleagues, 2019)."], "quench_ps": 13.8, "partly_crystallised": true, "strongest_bragg_peak_of_the_cations": 0.577, "barriers_ev": {"electrons": -0.383, "holes": 0.608}, "r2scan_gap_at_one_k_point_ev": 0.643, "largest_force_left_ev_angstrom": 0.268, "structure_from_learned_potential": {"lattice_angstrom": [[9.228, 5.328, 0.0], [-9.228, 5.328, 0.0], [0.0, 0.0, 46.439]], "sites_fractional": [["Si", 0.9976, 0.4983, 0.5912], ["Si", 0.1651, 0.8454, 0.5925], ["Si", 0.0059, 0.021, 0.5871], ["Si", 0.1537, 0.3159, 0.5867], ["Si", 0.3273, 0.6652, 0.5914], ["Si", 0.3375, 0.1721, 0.5913], ["Si", 0.5021, 0.5029, 0.5916], ["Si", 0.6687, 0.8354, 0.5906], ["Si", 0.5014, 0.0027, 0.5915], ["Si", 0.6683, 0.3398, 0.5929], ["Si", 0.8322, 0.6708, 0.5909], ["Si", 0.838, 0.1644, 0.5895], ["C", 0.163, 0.6709, 0.5785], ["C", 0.336, 0.0022, 0.5772], ["C", 0.1764, 0.1679, 0.573], ["C", 0.3282, 0.4955, 0.5787], ["C", 0.4983, 0.8329, 0.5781], ["C", 0.5049, 0.3391, 0.5774], ["C", 0.6651, 0.6678, 0.5768], ["C", 0.8311, 0.9999, 0.5749], ["C", 0.67, 0.1705, 0.5791], ["C", 0.8339, 0.5033, 0.5776], ["C", 0.9986, 0.8418, 0.5778], ["C", 0.998, 0.3338, 0.5755], ["Si", 0.1661, 0.6681, 0.5369], ["Si", 0.3337, 0.0006, 0.5365], ["Si", 0.1686, 0.1666, 0.534], ["Si", 0.3324, 0.4989, 0.5364], ["Si", 0.4993, 0.8334, 0.5366], ["Si", 0.5008, 0.334, 0.5365], ["Si", 0.6663, 0.6664, 0.5362], ["Si", 0.8327, 0.9996, 0.535], ["Si", 0.6673, 0.1676, 0.5368], ["Si", 0.8329, 0.5003, 0.5365], ["Si", 0.9999, 0.8349, 0.5363], ["Si", 0.9995, 0.3336, 0.5353], ["C", 0.1667, 0.5, 0.5225], ["C", 0.3333, 0.8333, 0.5225], ["C", 0.1667, 1.0, 0.5225], ["C", 0.3333, 0.3333, 0.5225], ["C", 0.5, 0.6667, 0.5225], ["C", 0.5, 0.1667, 0.5225], ["C", 0.6667, 0.5, 0.5225], ["C", 0.8333, 0.8333, 0.5225], ["C", 0.6667, 1.0, 0.5225], ["C", 0.8333, 0.3333, 0.5225], ["C", 0.0, 0.6667, 0.5225], ["C", 0.0, 0.1667, 0.5225], ["Si", 0.1667, 0.5, 0.4817], ["Si", 0.3333, 0.8333, 0.4817], ["Si", 0.1667, 1.0, 0.4817], ["Si", 0.3333, 0.3333, 0.4817], ["Si", 0.5, 0.6667, 0.4817], ["Si", 0.5, 0.1667, 0.4817], ["Si", 0.6667, 0.5, 0.4817], ["Si", 0.8333, 0.8333, 0.4817], ["Si", 0.6667, 1.0, 0.4817], ["Si", 0.8333, 0.3333, 0.4817], ["Si", 0.0, 0.6667, 0.4817], ["Si", 0.0, 0.1667, 0.4817], ["C", 0.1667, 0.6667, 0.4681], ["C", 0.3333, 0.0, 0.4681], ["C", 0.1667, 0.1667, 0.4681], ["C", 0.3333, 0.5, 0.4681], ["C", 0.5, 0.8333, 0.4681], ["C", 0.5, 0.3333, 0.4681], ["C", 0.6667, 0.6667, 0.4681], ["C", 0.8333, 0.0, 0.4681], ["C", 0.6667, 0.1667, 0.4681], ["C", 0.8333, 0.5, 0.4681], ["C", 0.0, 0.8333, 0.4681], ["C", 0.0, 0.3333, 0.4681], ["Si", 0.1667, 0.6667, 0.4274], ["Si", 0.3333, 0.0, 0.4274], ["Si", 0.1667, 0.1667, 0.4274], ["Si", 0.3333, 0.5, 0.4274], ["Si", 0.5, 0.8333, 0.4274], ["Si", 0.5, 0.3333, 0.4274], ["Si", 0.6667, 0.6667, 0.4274], ["Si", 0.8333, 0.0, 0.4274], ["Si", 0.6667, 0.1667, 0.4274], ["Si", 0.8333, 0.5, 0.4274], ["Si", 0.0, 0.8333, 0.4274], ["Si", 0.0, 0.3333, 0.4274], ["C", 1.0, 0.5, 0.414], ["C", 0.1667, 0.8333, 0.414], ["C", 0.0, 0.0, 0.414], ["C", 0.1667, 0.3333, 0.414], ["C", 0.3333, 0.6667, 0.414], ["C", 0.3333, 0.1667, 0.414], ["C", 0.5, 0.5, 0.414], ["C", 0.6667, 0.8333, 0.414], ["C", 0.5, 1.0, 0.414], ["C", 0.6667, 0.3333, 0.414], ["C", 0.8333, 0.6667, 0.414], ["C", 0.8333, 0.1667, 0.414], ["Si", 1.0, 0.5, 0.3732], ["Si", 0.1667, 0.8333, 0.3732], ["Si", 0.0, 0.0, 0.3732], ["Si", 0.1667, 0.3333, 0.3732], ["Si", 0.3333, 0.6667, 0.3732], ["Si", 0.3333, 0.1667, 0.3732], ["Si", 0.5, 0.5, 0.3732], ["Si", 0.6667, 0.8333, 0.3732], ["Si", 0.5, 1.0, 0.3732], ["Si", 0.6667, 0.3333, 0.3732], ["Si", 0.8333, 0.6667, 0.3732], ["Si", 0.8333, 0.1667, 0.3732], ["C", 0.1667, 0.6667, 0.3597], ["C", 0.3333, 0.0, 0.3597], ["C", 0.1667, 0.1667, 0.3597], ["C", 0.3333, 0.5, 0.3597], ["C", 0.5, 0.8333, 0.3597], ["C", 0.5, 0.3333, 0.3597], ["C", 0.6667, 0.6667, 0.3597], ["C", 0.8333, 0.0, 0.3597], ["C", 0.6667, 0.1667, 0.3597], ["C", 0.8333, 0.5, 0.3597], ["C", 0.0, 0.8333, 0.3597], ["C", 0.0, 0.3333, 0.3597], ["H", 0.1667, 0.6667, 0.3366], ["H", 0.3333, 0.0, 0.3366], ["H", 0.1667, 0.1667, 0.3366], ["H", 0.3333, 0.5, 0.3366], ["H", 0.5, 0.8333, 0.3366], ["H", 0.5, 0.3333, 0.3366], ["H", 0.6667, 0.6667, 0.3366], ["H", 0.8333, 0.0, 0.3366], ["H", 0.6667, 0.1667, 0.3366], ["H", 0.8333, 0.5, 0.3366], ["H", 0.0, 0.8333, 0.3366], ["H", 0.0, 0.3333, 0.3366], ["Si", 0.002, 0.5075, 0.0006], ["Si", 0.1628, 0.8343, 0.9968], ["Si", 0.989, 0.9974, 0.9965], ["Si", 0.1672, 0.3365, 0.9986], ["Si", 0.3306, 0.6702, 0.9999], ["Si", 0.332, 0.1673, 0.9981], ["Si", 0.5021, 0.4995, 0.9988], ["Si", 0.6619, 0.8267, 0.0015], ["Si", 0.5024, 0.9993, 0.9978], ["Si", 0.6689, 0.3338, 0.9995], ["Si", 0.8282, 0.6631, 0.0067], ["Si", 0.8358, 0.1735, 0.0004], ["C", 0.1654, 0.6717, 0.0139], ["C", 0.3333, 0.0002, 0.0114], ["C", 0.162, 0.1649, 0.0114], ["C", 0.3338, 0.5006, 0.0129], ["C", 0.4991, 0.8342, 0.0139], ["C", 0.5003, 0.3323, 0.0128], ["C", 0.6617, 0.6631, 0.0157], ["C", 0.8291, 0.0009, 0.0131], ["C", 0.6661, 0.1671, 0.0131], ["C", 0.8319, 0.4968, 0.0151], ["C", 0.9979, 0.836, 0.013], ["C", 0.0027, 0.3385, 0.0133], ["Si", 0.1667, 0.6681, 0.054], ["Si", 0.3334, 0.9997, 0.0529], ["Si", 0.1656, 0.1661, 0.053], ["Si", 0.3333, 0.4997, 0.0536], ["Si", 0.4997, 0.8339, 0.0541], ["Si", 0.4997, 0.3328, 0.0536], ["Si", 0.6654, 0.6658, 0.0554], ["Si", 0.8331, 0.0005, 0.0538], ["Si", 0.6659, 0.1662, 0.0539], ["Si", 0.833, 0.4992, 0.0552], ["Si", 0.0002, 0.8344, 0.054], ["Si", 0.0012, 0.3345, 0.054], ["C", 0.1667, 0.5, 0.0677], ["C", 0.3333, 0.8333, 0.0677], ["C", 0.1667, 1.0, 0.0677], ["C", 0.3333, 0.3333, 0.0677], ["C", 0.5, 0.6667, 0.0677], ["C", 0.5, 0.1667, 0.0677], ["C", 0.6667, 0.5, 0.0677], ["C", 0.8333, 0.8333, 0.0677], ["C", 0.6667, 1.0, 0.0677], ["C", 0.8333, 0.3333, 0.0677], ["C", 0.0, 0.6667, 0.0677], ["C", 0.0, 0.1667, 0.0677], ["Si", 0.1667, 0.5, 0.1084], ["Si", 0.3333, 0.8333, 0.1084], ["Si", 0.1667, 1.0, 0.1084], ["Si", 0.3333, 0.3333, 0.1084], ["Si", 0.5, 0.6667, 0.1084], ["Si", 0.5, 0.1667, 0.1084], ["Si", 0.6667, 0.5, 0.1084], ["Si", 0.8333, 0.8333, 0.1084], ["Si", 0.6667, 1.0, 0.1084], ["Si", 0.8333, 0.3333, 0.1084], ["Si", 0.0, 0.6667, 0.1084], ["Si", 0.0, 0.1667, 0.1084], ["C", 0.1667, 0.6667, 0.122], ["C", 0.3333, 0.0, 0.122], ["C", 0.1667, 0.1667, 0.122], ["C", 0.3333, 0.5, 0.122], ["C", 0.5, 0.8333, 0.122], ["C", 0.5, 0.3333, 0.122], ["C", 0.6667, 0.6667, 0.122], ["C", 0.8333, 0.0, 0.122], ["C", 0.6667, 0.1667, 0.122], ["C", 0.8333, 0.5, 0.122], ["C", 0.0, 0.8333, 0.122], ["C", 0.0, 0.3333, 0.122], ["Si", 0.1667, 0.6667, 0.1627], ["Si", 0.3333, 0.0, 0.1627], ["Si", 0.1667, 0.1667, 0.1627], ["Si", 0.3333, 0.5, 0.1627], ["Si", 0.5, 0.8333, 0.1627], ["Si", 0.5, 0.3333, 0.1627], ["Si", 0.6667, 0.6667, 0.1627], ["Si", 0.8333, 0.0, 0.1627], ["Si", 0.6667, 0.1667, 0.1627], ["Si", 0.8333, 0.5, 0.1627], ["Si", 0.0, 0.8333, 0.1627], ["Si", 0.0, 0.3333, 0.1627], ["C", 1.0, 0.5, 0.1761], ["C", 0.1667, 0.8333, 0.1761], ["C", 0.0, 0.0, 0.1761], ["C", 0.1667, 0.3333, 0.1761], ["C", 0.3333, 0.6667, 0.1761], ["C", 0.3333, 0.1667, 0.1761], ["C", 0.5, 0.5, 0.1761], ["C", 0.6667, 0.8333, 0.1761], ["C", 0.5, 1.0, 0.1761], ["C", 0.6667, 0.3333, 0.1761], ["C", 0.8333, 0.6667, 0.1761], ["C", 0.8333, 0.1667, 0.1761], ["Si", 1.0, 0.5, 0.2169], ["Si", 0.1667, 0.8333, 0.2169], ["Si", 0.0, 0.0, 0.2169], ["Si", 0.1667, 0.3333, 0.2169], ["Si", 0.3333, 0.6667, 0.2169], ["Si", 0.3333, 0.1667, 0.2169], ["Si", 0.5, 0.5, 0.2169], ["Si", 0.6667, 0.8333, 0.2169], ["Si", 0.5, 1.0, 0.2169], ["Si", 0.6667, 0.3333, 0.2169], ["Si", 0.8333, 0.6667, 0.2169], ["Si", 0.8333, 0.1667, 0.2169], ["C", 0.1667, 0.6667, 0.2305], ["C", 0.3333, 0.0, 0.2305], ["C", 0.1667, 0.1667, 0.2305], ["C", 0.3333, 0.5, 0.2305], ["C", 0.5, 0.8333, 0.2305], ["C", 0.5, 0.3333, 0.2305], ["C", 0.6667, 0.6667, 0.2305], ["C", 0.8333, 0.0, 0.2305], ["C", 0.6667, 0.1667, 0.2305], ["C", 0.8333, 0.5, 0.2305], ["C", 0.0, 0.8333, 0.2305], ["C", 0.0, 0.3333, 0.2305], ["H", 0.1667, 0.6667, 0.2535], ["H", 0.3333, 0.0, 0.2535], ["H", 0.1667, 0.1667, 0.2535], ["H", 0.3333, 0.5, 0.2535], ["H", 0.5, 0.8333, 0.2535], ["H", 0.5, 0.3333, 0.2535], ["H", 0.6667, 0.6667, 0.2535], ["H", 0.8333, 0.0, 0.2535], ["H", 0.6667, 0.1667, 0.2535], ["H", 0.8333, 0.5, 0.2535], ["H", 0.0, 0.8333, 0.2535], ["H", 0.0, 0.3333, 0.2535], ["La", 0.2753, 0.3674, 0.6482], ["La", 0.0112, 0.7851, 0.7285], ["O", 0.3959, 0.1112, 0.905], ["O", 0.3853, 0.6486, 0.9074], ["O", 0.173, 0.3468, 0.9625], ["La", 0.0401, 0.5789, 0.7938], ["O", 0.5017, 0.112, 0.825], ["O", 0.0025, 0.99, 0.7018], ["Hf", 0.0716, 0.2616, 0.7771], ["La", 0.4956, 0.7907, 0.6601], ["N", 0.3104, 0.1872, 0.6746], ["La", 0.3189, 0.1034, 0.8622], ["La", 0.3837, 0.6748, 0.7628], ["N", 0.7858, 0.7687, 0.746], ["O", 0.6836, 0.8446, 0.6254], ["O", 0.6889, 0.3436, 0.9643], ["La", 0.3094, 0.8284, 0.9307], ["N", 0.0328, 0.1588, 0.6186], ["La", 0.8999, 0.3738, 0.9301], ["La", 0.9791, 0.6965, 0.8698], ["La", 0.795, 0.3522, 0.7348], ["La", 0.1121, 0.6656, 0.6598], ["N", 0.5153, 0.5054, 0.9621], ["O", 0.0559, 0.8269, 0.7911], ["La", 0.724, 0.9812, 0.9386], ["Hf", 0.1953, 0.148, 0.7126], ["O", 0.2104, 0.2148, 0.8033], ["O", 0.3275, 0.3755, 0.9089], ["O", 0.6701, 0.346, 0.6285], ["O", 0.6991, 0.1423, 0.7009], ["La", 0.1437, 0.1347, 0.929], ["O", 0.9724, 0.2186, 0.9005], ["O", 0.6596, 0.8008, 0.967], ["N", 0.3256, 0.6769, 0.964], ["Hf", 0.3628, 0.4432, 0.8143], ["O", 0.8292, 0.6748, 0.6259], ["La", 0.6555, 0.3747, 0.8133], ["La", 0.2844, 0.0268, 0.7878], ["Hf", 0.6559, 0.5566, 0.7507], ["O", 0.646, 0.44, 0.7151], ["O", 0.1441, 0.6113, 0.7398], ["La", 0.5895, 0.6244, 0.8773], ["N", 0.9597, 0.9793, 0.9598], ["N", 0.9296, 0.6986, 0.6822], ["N", 0.8038, 0.525, 0.7708], ["La", 0.9265, 0.8944, 0.6528], ["O", 0.2392, 0.8473, 0.8604], ["O", 0.3548, 0.8232, 0.7944], ["O", 0.9908, 0.5207, 0.9659], ["O", 0.9662, 0.4118, 0.6902], ["La", 0.8323, 0.8184, 0.7972], ["La", 0.435, 0.8358, 0.8414], ["N", 0.3061, 0.5388, 0.6854], ["O", 0.8922, 0.5133, 0.8345], ["La", 0.7982, 0.2573, 0.6546], ["N", 0.2414, 0.0276, 0.7388], ["O", 0.0667, 0.5672, 0.9005], ["O", 0.6964, 0.8703, 0.8936], ["N", 0.1268, 0.282, 0.734], ["N", 0.2031, 0.4707, 0.7926], ["La", 0.1944, 0.4667, 0.8802], ["La", 0.8989, 0.733, 0.9474], ["N", 0.3428, 0.8955, 0.6785], ["O", 0.8917, 0.0468, 0.7776], ["O", 0.4789, 0.3763, 0.8426], ["Hf", 0.356, 0.5271, 0.9443], ["O", 0.5045, 0.0128, 0.6274], ["O", 0.3351, 0.1774, 0.963], ["O", 0.3178, 0.6528, 0.6265], ["Hf", 0.1419, 0.4602, 0.7127], ["La", 0.6742, 0.0682, 0.7886], ["O", 0.0748, 0.9963, 0.8823], ["O", 0.9884, 0.4757, 0.6262], ["O", 0.6999, 0.7959, 0.6826], ["N", 0.3861, 0.59, 0.8463], ["O", 0.7622, 0.5673, 0.9061], ["La", 0.6871, 0.5511, 0.6683], ["O", 0.5001, 0.5042, 0.6274], ["N", 0.1589, 0.8728, 0.6293], ["La", 0.8765, 0.0104, 0.8647], ["O", 0.5788, 0.1949, 0.7637], ["N", 0.9022, 0.1579, 0.6254], ["La", 0.7818, 0.9582, 0.722], ["O", 0.5634, 0.9093, 0.7466], ["O", 0.5181, 0.996, 0.9624], ["Hf", 0.3382, 0.0326, 0.6487], ["O", 0.691, 0.9423, 0.8277], ["La", 0.4604, 0.0364, 0.7194], ["O", 0.8082, 0.757, 0.8493], ["N", 0.1412, 0.8318, 0.9603], ["O", 0.8986, 0.3051, 0.7784], ["N", 0.5211, 0.5451, 0.7843], ["La", 0.5271, 0.3323, 0.9309], ["O", 0.8457, 0.1913, 0.9653]]}, "structure_after_r2scan": {"lattice_angstrom": [[9.228, 5.328, 0.0], [-9.228, 5.328, 0.0], [0.0, 0.0, 46.439]], "sites_fractional": [["Si", 0.9962, 0.4947, 0.5906], ["Si", 0.1653, 0.8384, 0.5926], ["Si", 0.0064, 0.0197, 0.587], ["Si", 0.1547, 0.3156, 0.5861], ["Si", 0.3276, 0.6625, 0.5908], ["Si", 0.3357, 0.1681, 0.5926], ["Si", 0.502, 0.5007, 0.5917], ["Si", 0.6709, 0.8342, 0.5901], ["Si", 0.5026, 0.0002, 0.591], ["Si", 0.6672, 0.3364, 0.5927], ["Si", 0.8308, 0.6664, 0.5905], ["Si", 0.8389, 0.1637, 0.589], ["C", 0.1626, 0.6668, 0.5781], ["C", 0.3355, 0.9991, 0.5775], ["C", 0.1755, 0.1664, 0.5729], ["C", 0.3297, 0.4946, 0.5783], ["C", 0.4995, 0.8311, 0.5778], ["C", 0.5032, 0.3357, 0.5777], ["C", 0.6652, 0.6657, 0.5766], ["C", 0.8327, 0.9992, 0.5747], ["C", 0.6699, 0.1686, 0.5786], ["C", 0.833, 0.5001, 0.5773], ["C", 0.9989, 0.8387, 0.5783], ["C", 0.9987, 0.3322, 0.5751], ["Si", 0.1658, 0.6674, 0.5367], ["Si", 0.3337, 1.0, 0.5367], ["Si", 0.1692, 0.1664, 0.5341], ["Si", 0.3323, 0.4982, 0.5363], ["Si", 0.4994, 0.833, 0.5365], ["Si", 0.5007, 0.3336, 0.5368], ["Si", 0.666, 0.6658, 0.5362], ["Si", 0.8329, 0.9994, 0.535], ["Si", 0.6675, 0.1674, 0.5367], ["Si", 0.8326, 0.4997, 0.5365], ["Si", 0.9998, 0.8349, 0.5365], ["Si", 0.9998, 0.3334, 0.5351], ["C", 0.1667, 0.5, 0.5225], ["C", 0.3333, 0.8333, 0.5225], ["C", 0.1667, 1.0, 0.5225], ["C", 0.3333, 0.3333, 0.5225], ["C", 0.5, 0.6667, 0.5225], ["C", 0.5, 0.1667, 0.5225], ["C", 0.6667, 0.5, 0.5225], ["C", 0.8333, 0.8333, 0.5225], ["C", 0.6667, 1.0, 0.5225], ["C", 0.8333, 0.3333, 0.5225], ["C", 0.0, 0.6667, 0.5225], ["C", 0.0, 0.1667, 0.5225], ["Si", 0.1667, 0.5, 0.4817], ["Si", 0.3333, 0.8333, 0.4817], ["Si", 0.1667, 1.0, 0.4817], ["Si", 0.3333, 0.3333, 0.4817], ["Si", 0.5, 0.6667, 0.4817], ["Si", 0.5, 0.1667, 0.4817], ["Si", 0.6667, 0.5, 0.4817], ["Si", 0.8333, 0.8333, 0.4817], ["Si", 0.6667, 1.0, 0.4817], ["Si", 0.8333, 0.3333, 0.4817], ["Si", 0.0, 0.6667, 0.4817], ["Si", 0.0, 0.1667, 0.4817], ["C", 0.1667, 0.6667, 0.4681], ["C", 0.3333, 0.0, 0.4681], ["C", 0.1667, 0.1667, 0.4681], ["C", 0.3333, 0.5, 0.4681], ["C", 0.5, 0.8333, 0.4681], ["C", 0.5, 0.3333, 0.4681], ["C", 0.6667, 0.6667, 0.4681], ["C", 0.8333, 0.0, 0.4681], ["C", 0.6667, 0.1667, 0.4681], ["C", 0.8333, 0.5, 0.4681], ["C", 0.0, 0.8333, 0.4681], ["C", 0.0, 0.3333, 0.4681], ["Si", 0.1667, 0.6667, 0.4274], ["Si", 0.3333, 0.0, 0.4274], ["Si", 0.1667, 0.1667, 0.4274], ["Si", 0.3333, 0.5, 0.4274], ["Si", 0.5, 0.8333, 0.4274], ["Si", 0.5, 0.3333, 0.4274], ["Si", 0.6667, 0.6667, 0.4274], ["Si", 0.8333, 0.0, 0.4274], ["Si", 0.6667, 0.1667, 0.4274], ["Si", 0.8333, 0.5, 0.4274], ["Si", 0.0, 0.8333, 0.4274], ["Si", 0.0, 0.3333, 0.4274], ["C", 1.0, 0.5, 0.414], ["C", 0.1667, 0.8333, 0.414], ["C", 0.0, 0.0, 0.414], ["C", 0.1667, 0.3333, 0.414], ["C", 0.3333, 0.6667, 0.414], ["C", 0.3333, 0.1667, 0.414], ["C", 0.5, 0.5, 0.414], ["C", 0.6667, 0.8333, 0.414], ["C", 0.5, 1.0, 0.414], ["C", 0.6667, 0.3333, 0.414], ["C", 0.8333, 0.6667, 0.414], ["C", 0.8333, 0.1667, 0.414], ["Si", 1.0, 0.5, 0.3732], ["Si", 0.1667, 0.8333, 0.3732], ["Si", 0.0, 0.0, 0.3732], ["Si", 0.1667, 0.3333, 0.3732], ["Si", 0.3333, 0.6667, 0.3732], ["Si", 0.3333, 0.1667, 0.3732], ["Si", 0.5, 0.5, 0.3732], ["Si", 0.6667, 0.8333, 0.3732], ["Si", 0.5, 1.0, 0.3732], ["Si", 0.6667, 0.3333, 0.3732], ["Si", 0.8333, 0.6667, 0.3732], ["Si", 0.8333, 0.1667, 0.3732], ["C", 0.1667, 0.6667, 0.3597], ["C", 0.3333, 0.0, 0.3597], ["C", 0.1667, 0.1667, 0.3597], ["C", 0.3333, 0.5, 0.3597], ["C", 0.5, 0.8333, 0.3597], ["C", 0.5, 0.3333, 0.3597], ["C", 0.6667, 0.6667, 0.3597], ["C", 0.8333, 0.0, 0.3597], ["C", 0.6667, 0.1667, 0.3597], ["C", 0.8333, 0.5, 0.3597], ["C", 0.0, 0.8333, 0.3597], ["C", 0.0, 0.3333, 0.3597], ["H", 0.1667, 0.6667, 0.3366], ["H", 0.3333, 0.0, 0.3366], ["H", 0.1667, 0.1667, 0.3366], ["H", 0.3333, 0.5, 0.3366], ["H", 0.5, 0.8333, 0.3366], ["H", 0.5, 0.3333, 0.3366], ["H", 0.6667, 0.6667, 0.3366], ["H", 0.8333, 0.0, 0.3366], ["H", 0.6667, 0.1667, 0.3366], ["H", 0.8333, 0.5, 0.3366], ["H", 0.0, 0.8333, 0.3366], ["H", 0.0, 0.3333, 0.3366], ["Si", 0.0046, 0.5043, 0.0004], ["Si", 0.1581, 0.8298, 0.996], ["Si", 0.9888, 0.9985, 0.9973], ["Si", 0.1683, 0.3366, 0.9986], ["Si", 0.3324, 0.6704, 0.9994], ["Si", 0.3308, 0.1646, 0.9982], ["Si", 0.5043, 0.4993, 0.9984], ["Si", 0.6644, 0.8314, 0.0015], ["Si", 0.5003, 0.9986, 0.9981], ["Si", 0.6682, 0.3322, 0.9997], ["Si", 0.8325, 0.665, 0.0116], ["Si", 0.8346, 0.1716, 0.0], ["C", 0.166, 0.6701, 0.0135], ["C", 0.3305, 0.9974, 0.0112], ["C", 0.1629, 0.1651, 0.0114], ["C", 0.3357, 0.5012, 0.0126], ["C", 0.4999, 0.8342, 0.0138], ["C", 0.5, 0.3314, 0.0125], ["C", 0.6649, 0.6649, 0.0149], ["C", 0.8298, 0.0019, 0.0136], ["C", 0.6657, 0.1665, 0.0131], ["C", 0.8337, 0.498, 0.0144], ["C", 0.9976, 0.8356, 0.0132], ["C", 0.0024, 0.336, 0.0132], ["Si", 0.1675, 0.6679, 0.0537], ["Si", 0.333, 0.9988, 0.0527], ["Si", 0.1655, 0.1665, 0.053], ["Si", 0.3334, 0.4995, 0.0534], ["Si", 0.4998, 0.8343, 0.054], ["Si", 0.499, 0.332, 0.0535], ["Si", 0.6649, 0.6661, 0.0558], ["Si", 0.8329, 0.0013, 0.054], ["Si", 0.6654, 0.1656, 0.0538], ["Si", 0.8334, 0.4984, 0.0556], ["Si", 0.0011, 0.8352, 0.0548], ["Si", 0.0015, 0.3339, 0.0539], ["C", 0.1667, 0.5, 0.0677], ["C", 0.3333, 0.8333, 0.0677], ["C", 0.1667, 1.0, 0.0677], ["C", 0.3333, 0.3333, 0.0677], ["C", 0.5, 0.6667, 0.0677], ["C", 0.5, 0.1667, 0.0677], ["C", 0.6667, 0.5, 0.0677], ["C", 0.8333, 0.8333, 0.0677], ["C", 0.6667, 1.0, 0.0677], ["C", 0.8333, 0.3333, 0.0677], ["C", 0.0, 0.6667, 0.0677], ["C", 0.0, 0.1667, 0.0677], ["Si", 0.1667, 0.5, 0.1084], ["Si", 0.3333, 0.8333, 0.1084], ["Si", 0.1667, 1.0, 0.1084], ["Si", 0.3333, 0.3333, 0.1084], ["Si", 0.5, 0.6667, 0.1084], ["Si", 0.5, 0.1667, 0.1084], ["Si", 0.6667, 0.5, 0.1084], ["Si", 0.8333, 0.8333, 0.1084], ["Si", 0.6667, 1.0, 0.1084], ["Si", 0.8333, 0.3333, 0.1084], ["Si", 0.0, 0.6667, 0.1084], ["Si", 0.0, 0.1667, 0.1084], ["C", 0.1667, 0.6667, 0.122], ["C", 0.3333, 0.0, 0.122], ["C", 0.1667, 0.1667, 0.122], ["C", 0.3333, 0.5, 0.122], ["C", 0.5, 0.8333, 0.122], ["C", 0.5, 0.3333, 0.122], ["C", 0.6667, 0.6667, 0.122], ["C", 0.8333, 0.0, 0.122], ["C", 0.6667, 0.1667, 0.122], ["C", 0.8333, 0.5, 0.122], ["C", 0.0, 0.8333, 0.122], ["C", 0.0, 0.3333, 0.122], ["Si", 0.1667, 0.6667, 0.1627], ["Si", 0.3333, 0.0, 0.1627], ["Si", 0.1667, 0.1667, 0.1627], ["Si", 0.3333, 0.5, 0.1627], ["Si", 0.5, 0.8333, 0.1627], ["Si", 0.5, 0.3333, 0.1627], ["Si", 0.6667, 0.6667, 0.1627], ["Si", 0.8333, 0.0, 0.1627], ["Si", 0.6667, 0.1667, 0.1627], ["Si", 0.8333, 0.5, 0.1627], ["Si", 0.0, 0.8333, 0.1627], ["Si", 0.0, 0.3333, 0.1627], ["C", 1.0, 0.5, 0.1761], ["C", 0.1667, 0.8333, 0.1761], ["C", 0.0, 0.0, 0.1761], ["C", 0.1667, 0.3333, 0.1761], ["C", 0.3333, 0.6667, 0.1761], ["C", 0.3333, 0.1667, 0.1761], ["C", 0.5, 0.5, 0.1761], ["C", 0.6667, 0.8333, 0.1761], ["C", 0.5, 1.0, 0.1761], ["C", 0.6667, 0.3333, 0.1761], ["C", 0.8333, 0.6667, 0.1761], ["C", 0.8333, 0.1667, 0.1761], ["Si", 1.0, 0.5, 0.2169], ["Si", 0.1667, 0.8333, 0.2169], ["Si", 0.0, 0.0, 0.2169], ["Si", 0.1667, 0.3333, 0.2169], ["Si", 0.3333, 0.6667, 0.2169], ["Si", 0.3333, 0.1667, 0.2169], ["Si", 0.5, 0.5, 0.2169], ["Si", 0.6667, 0.8333, 0.2169], ["Si", 0.5, 1.0, 0.2169], ["Si", 0.6667, 0.3333, 0.2169], ["Si", 0.8333, 0.6667, 0.2169], ["Si", 0.8333, 0.1667, 0.2169], ["C", 0.1667, 0.6667, 0.2305], ["C", 0.3333, 0.0, 0.2305], ["C", 0.1667, 0.1667, 0.2305], ["C", 0.3333, 0.5, 0.2305], ["C", 0.5, 0.8333, 0.2305], ["C", 0.5, 0.3333, 0.2305], ["C", 0.6667, 0.6667, 0.2305], ["C", 0.8333, 0.0, 0.2305], ["C", 0.6667, 0.1667, 0.2305], ["C", 0.8333, 0.5, 0.2305], ["C", 0.0, 0.8333, 0.2305], ["C", 0.0, 0.3333, 0.2305], ["H", 0.1667, 0.6667, 0.2535], ["H", 0.3333, 0.0, 0.2535], ["H", 0.1667, 0.1667, 0.2535], ["H", 0.3333, 0.5, 0.2535], ["H", 0.5, 0.8333, 0.2535], ["H", 0.5, 0.3333, 0.2535], ["H", 0.6667, 0.6667, 0.2535], ["H", 0.8333, 0.0, 0.2535], ["H", 0.6667, 0.1667, 0.2535], ["H", 0.8333, 0.5, 0.2535], ["H", 0.0, 0.8333, 0.2535], ["H", 0.0, 0.3333, 0.2535], ["La", 0.28, 0.3342, 0.6492], ["La", 0.0185, 0.7533, 0.7271], ["O", 0.4422, 0.097, 0.9038], ["O", 0.4002, 0.6465, 0.9059], ["O", 0.1801, 0.3489, 0.9626], ["La", 0.0462, 0.5459, 0.7932], ["O", 0.498, 0.0858, 0.8254], ["O", 0.0105, 0.9638, 0.7023], ["Hf", 0.0775, 0.2285, 0.7782], ["La", 0.5041, 0.7682, 0.6581], ["N", 0.3075, 0.1563, 0.6757], ["La", 0.3332, 0.0933, 0.8637], ["La", 0.3919, 0.6428, 0.7639], ["N", 0.7926, 0.7358, 0.7458], ["O", 0.6899, 0.8458, 0.6247], ["O", 0.6909, 0.3448, 0.9647], ["La", 0.2975, 0.8238, 0.9317], ["N", 0.0345, 0.1579, 0.6195], ["La", 0.8959, 0.3768, 0.9295], ["La", 0.9825, 0.6697, 0.8689], ["La", 0.7948, 0.3147, 0.7347], ["La", 0.1229, 0.642, 0.6597], ["N", 0.5255, 0.51, 0.9617], ["O", 0.0642, 0.7902, 0.7928], ["La", 0.7098, 0.9824, 0.9367], ["Hf", 0.2018, 0.1192, 0.7142], ["O", 0.2228, 0.1873, 0.8054], ["O", 0.3365, 0.368, 0.9096], ["O", 0.6692, 0.3374, 0.6285], ["O", 0.7013, 0.1075, 0.701], ["La", 0.128, 0.1332, 0.9308], ["O", 0.9504, 0.1913, 0.9022], ["O", 0.6665, 0.8087, 0.9668], ["N", 0.3319, 0.6764, 0.9633], ["Hf", 0.3697, 0.4127, 0.8152], ["O", 0.825, 0.6661, 0.6255], ["La", 0.6616, 0.3431, 0.8135], ["La", 0.2926, 0.9974, 0.7892], ["Hf", 0.6604, 0.524, 0.7503], ["O", 0.6534, 0.4103, 0.7146], ["O", 0.154, 0.5839, 0.7405], ["La", 0.5968, 0.6073, 0.877], ["N", 0.9568, 0.976, 0.961], ["N", 0.9378, 0.6759, 0.6815], ["N", 0.8053, 0.4916, 0.7712], ["La", 0.9459, 0.8783, 0.6523], ["O", 0.234, 0.8336, 0.86], ["O", 0.3639, 0.7955, 0.7953], ["O", 0.9964, 0.5076, 0.9658], ["O", 0.971, 0.3838, 0.6913], ["La", 0.8476, 0.7806, 0.7972], ["La", 0.429, 0.8132, 0.8434], ["N", 0.3062, 0.5116, 0.6856], ["O", 0.8995, 0.4852, 0.8346], ["La", 0.7936, 0.2407, 0.6544], ["N", 0.2485, 0.9972, 0.7398], ["O", 0.0771, 0.5539, 0.8994], ["O", 0.7415, 0.8401, 0.9016], ["N", 0.1337, 0.2519, 0.7354], ["N", 0.208, 0.4377, 0.7934], ["La", 0.2047, 0.453, 0.8802], ["La", 0.8576, 0.7318, 0.9472], ["N", 0.3497, 0.8718, 0.6781], ["O", 0.9029, 0.0146, 0.7843], ["O", 0.4924, 0.3562, 0.8438], ["Hf", 0.3645, 0.5285, 0.9437], ["O", 0.5108, 0.0102, 0.627], ["O", 0.3316, 0.1707, 0.9628], ["O", 0.3172, 0.6512, 0.6258], ["Hf", 0.147, 0.4301, 0.7135], ["La", 0.679, 0.0316, 0.7902], ["O", 0.0967, 0.0098, 0.8841], ["O", 0.984, 0.4685, 0.6256], ["O", 0.7051, 0.7703, 0.6814], ["N", 0.3915, 0.5643, 0.8463], ["O", 0.7763, 0.5518, 0.9074], ["La", 0.6934, 0.5337, 0.6672], ["O", 0.4987, 0.5017, 0.6276], ["N", 0.16, 0.8562, 0.6297], ["La", 0.8846, 0.9922, 0.8666], ["O", 0.5865, 0.1574, 0.765], ["N", 0.9063, 0.1585, 0.6254], ["La", 0.7847, 0.9224, 0.7207], ["O", 0.5734, 0.8757, 0.7481], ["O", 0.51, 0.994, 0.9628], ["Hf", 0.3416, 0.0112, 0.6492], ["O", 0.6803, 0.9288, 0.835], ["La", 0.4614, 0.994, 0.7203], ["O", 0.8157, 0.738, 0.8493], ["N", 0.1212, 0.8182, 0.9598], ["O", 0.9053, 0.2706, 0.778], ["N", 0.5247, 0.5092, 0.7843], ["La", 0.5211, 0.312, 0.9317], ["O", 0.8407, 0.1827, 0.9647]]}, "definitions": "The barrier for holes is the channel's valence edge less the insulator's, and that for electrons is the insulator's conduction edge less the channel's. By our own rule, the glass's valence edge passes over one filled level for every 20 anions, which in oxides usually puts it 0.2 to 0.7 eV under the highest, and with nitrogen can put it further. Its conduction edge passes over up to as many empty levels that are spread over fewer than ten atoms.", "run_times": ["r²SCAN and HSE06 on the channel's crystal (8 atoms): 8 s on 16 vCPUs (Intel Xeon).", "melt, quench and vibrations of the glass with PET-MAD, 6 runs (96 atoms): 1,266 to 2,135 s each on 4 vCPUs (AMD EPYC).", "r²SCAN relaxation of the glass in the DFT code, 6 runs (96 atoms): 408 to 1,377 s each on 16 vCPUs (Intel Xeon).", "levels of the glass in the DFT code, once with HSE06 and twice with dielectric-dependent PBE0, 6 runs (96 atoms): 496 to 1,705 s each on 16 vCPUs (Intel Xeon).", "melt and quench of the insulator on the channel with PET-MAD, 10 runs (262 atoms): 794 to 2,759 s each on 16 vCPUs (AMD EPYC, Intel Xeon).", "r²SCAN relaxation of the stack in the DFT code, 10 runs (358 atoms): 247 to 1,007 s each on 16 vCPUs (Intel Xeon)."]}